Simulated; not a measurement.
{"series": "The Nb–Zn system: Hall coefficients", "what_changes": "the structure, and the share of Zn where the formulas differ", "about": "These values are gathered from the members' own records, and the series may have further members that aren't given here. A pair of members is compared in the methods that have both. The methods disagree on it if two put it in opposite orders, each by more than any stated margin, and it's otherwise too close to tell if one is within that margin. Signs are counted likewise. A percentage is null where the mean size is within the margin. Agreement between methods doesn't show that they're right.", "quantities": [{"quantity": "the mean weak-field Hall coefficient at 295 K, for equal mean free paths, in 1e-10 m³/C", "methods_and_checks": ["Plane-wave PAW DFT, on perfect crystals at zero pressure, some of which may really be disordered, or stable only at another pressure or temperature. The main method is r²SCAN. Every method takes the main one's 0 K lattice. The transport is semiclassical, and the scattering isn't calculated: all states are assumed to have equal paths. The mean is a third of the Hall tensor's trace, and is negative for electrons. Our Hall coefficients missed their lab check, which was fixed beforehand for equal paths. In 15 nonmagnetic compounds at room temperature, two of them silicides and none an aluminide, the main method's differed from the measured ones by a median 59%, with one sign wrong, and 5 of 14 elements' signs were wrong too. For equal times the compounds' differed by 57%, with no sign wrong. With the phonons' own scattering they differed by 39%, with no sign wrong, in the 14 that gave a value. Most of the measurements are of films or were read off figures, and three doubtful ones were left out. Other studies of three of our worst misses, which we looked for only afterwards, differ from those used by up to tenfold and lie nearer to ours, so these figures may overstate our errors up to twofold."], "members": [{"member": "Nb6Zn7 (R-3m)", "note": "In HSE06 the program warned of a possible lower state, with a gap or unpaired spins, though true metals can get that warning too. None was searched for. In r²SCAN its bands' parts of the mean Hall coefficient for equal paths nearly cancel, so unequal scattering could change even its sign.", "r²SCAN": -5.31, "PBEsol": -3.55, "LAK": -5.22, "HSE06": -5.55, "r²SCAN with spin–orbit coupling": -5.54}, {"member": "NbZn2 (P6_3/mmc)", "note": "In HSE06 the program warned of a possible lower state, with a gap or unpaired spins, though true metals can get that warning too. None was searched for. The mean Hall coefficient's sign depends on the scattering: r²SCAN's for equal paths is the opposite of that for equal times, and so may be wrong. In r²SCAN its bands' parts of the mean Hall coefficient for equal paths nearly cancel, so unequal scattering could change even its sign.", "r²SCAN": 3.59, "PBEsol": 8.73, "LAK": 1.41, "HSE06": 1.33, "r²SCAN with spin–orbit coupling": 3.33}, {"member": "NbZn3 (Pm-3m)", "note": "The mean Hall coefficient's sign depends on the scattering: r²SCAN's for equal paths is the opposite of that for equal times, and so may be wrong. In r²SCAN its bands' parts of the mean Hall coefficient for equal paths nearly cancel, so unequal scattering could change even its sign.", "r²SCAN": 0.68, "PBEsol": 0.524, "LAK": 0.805, "HSE06": 0.668, "r²SCAN with spin–orbit coupling": 0.672}], "agreement": {"margin": 0.05, "all methods": {"on_each_member's_sign": {"agree": 3, "disagree": 0}, "on_each_pair's_order": {"agree": 3, "disagree": 0}}, "PBEsol against r²SCAN": {"on_each_member's_sign": {"agree": 3, "disagree": 0}, "on_each_pair's_order": {"agree": 3, "disagree": 0}, "mean_difference": 2.25, "mean_absolute_difference_as_percent_of_the_mean_size": 73.7, "mean_absolute_difference_in_changes_between_members_as_percent_of_their_mean_size": 59.5}, "LAK against r²SCAN": {"on_each_member's_sign": {"agree": 3, "disagree": 0}, "on_each_pair's_order": {"agree": 3, "disagree": 0}, "mean_difference": -0.655, "mean_absolute_difference_as_percent_of_the_mean_size": 25.0, "mean_absolute_difference_in_changes_between_members_as_percent_of_their_mean_size": 25.9}, "HSE06 against r²SCAN": {"on_each_member's_sign": {"agree": 3, "disagree": 0}, "on_each_pair's_order": {"agree": 3, "disagree": 0}, "mean_difference": -0.837, "mean_absolute_difference_as_percent_of_the_mean_size": 26.2, "mean_absolute_difference_in_changes_between_members_as_percent_of_their_mean_size": 25.3}, "r²SCAN with spin–orbit coupling against r²SCAN": {"on_each_member's_sign": {"agree": 3, "disagree": 0}, "on_each_pair's_order": {"agree": 3, "disagree": 0}, "mean_difference": -0.166, "mean_absolute_difference_as_percent_of_the_mean_size": 5.2, "mean_absolute_difference_in_changes_between_members_as_percent_of_their_mean_size": 2.8}}}, {"quantity": "the mean weak-field Hall coefficient at 295 K, for equal relaxation times, in 1e-10 m³/C", "methods_and_checks": ["Plane-wave PAW DFT, on perfect crystals at zero pressure, some of which may really be disordered, or stable only at another pressure or temperature. The main method is r²SCAN. Every method takes the main one's 0 K lattice. The transport is semiclassical, and the scattering isn't calculated: all states are assumed to have equal times. The mean is a third of the Hall tensor's trace, and is negative for electrons. Our Hall coefficients missed their lab check, which was fixed beforehand for equal paths. In 15 nonmagnetic compounds at room temperature, two of them silicides and none an aluminide, the main method's differed from the measured ones by a median 59%, with one sign wrong, and 5 of 14 elements' signs were wrong too. For equal times the compounds' differed by 57%, with no sign wrong. With the phonons' own scattering they differed by 39%, with no sign wrong, in the 14 that gave a value. Most of the measurements are of films or were read off figures, and three doubtful ones were left out. Other studies of three of our worst misses, which we looked for only afterwards, differ from those used by up to tenfold and lie nearer to ours, so these figures may overstate our errors up to twofold."], "members": [{"member": "Nb6Zn7 (R-3m)", "note": "In HSE06 the program warned of a possible lower state, with a gap or unpaired spins, though true metals can get that warning too. None was searched for. In r²SCAN its bands' parts of the mean Hall coefficient for equal paths nearly cancel, so unequal scattering could change even its sign.", "r²SCAN": -6.48, "PBEsol": -6.89, "LAK": -3.69, "HSE06": -2.05, "r²SCAN with spin–orbit coupling": -6.5}, {"member": "NbZn2 (P6_3/mmc)", "note": "In HSE06 the program warned of a possible lower state, with a gap or unpaired spins, though true metals can get that warning too. None was searched for. The mean Hall coefficient's sign depends on the scattering: r²SCAN's for equal paths is the opposite of that for equal times, and so may be wrong. In r²SCAN its bands' parts of the mean Hall coefficient for equal paths nearly cancel, so unequal scattering could change even its sign.", "r²SCAN": -2.56, "PBEsol": -1.83, "LAK": -2.81, "HSE06": -3.39, "r²SCAN with spin–orbit coupling": -2.63}, {"member": "NbZn3 (Pm-3m)", "note": "The mean Hall coefficient's sign depends on the scattering: r²SCAN's for equal paths is the opposite of that for equal times, and so may be wrong. In r²SCAN its bands' parts of the mean Hall coefficient for equal paths nearly cancel, so unequal scattering could change even its sign.", "r²SCAN": -2.31, "PBEsol": -2.32, "LAK": -2.27, "HSE06": -2.0, "r²SCAN with spin–orbit coupling": -2.35}], "agreement": {"margin": 0.05, "all methods": {"on_each_member's_sign": {"agree": 3, "disagree": 0}, "on_each_pair's_order": {"agree": 0, "disagree": 2, "too_close_to_tell": 1}}, "PBEsol against r²SCAN": {"on_each_member's_sign": {"agree": 3, "disagree": 0}, "on_each_pair's_order": {"agree": 2, "disagree": 1}, "mean_difference": 0.103, "mean_absolute_difference_as_percent_of_the_mean_size": 10.1, "mean_absolute_difference_in_changes_between_members_as_percent_of_their_mean_size": 27.3}, "LAK against r²SCAN": {"on_each_member's_sign": {"agree": 3, "disagree": 0}, "on_each_pair's_order": {"agree": 3, "disagree": 0}, "mean_difference": 0.86, "mean_absolute_difference_as_percent_of_the_mean_size": 27.1, "mean_absolute_difference_in_changes_between_members_as_percent_of_their_mean_size": 72.9}, "HSE06 against r²SCAN": {"on_each_member's_sign": {"agree": 3, "disagree": 0}, "on_each_pair's_order": {"agree": 1, "disagree": 1, "too_close_to_tell": 1}, "mean_difference": 1.3, "mean_absolute_difference_as_percent_of_the_mean_size": 49.1, "mean_absolute_difference_in_changes_between_members_as_percent_of_their_mean_size": 126.1}, "r²SCAN with spin–orbit coupling against r²SCAN": {"on_each_member's_sign": {"agree": 3, "disagree": 0}, "on_each_pair's_order": {"agree": 3, "disagree": 0}, "mean_difference": -0.0433, "mean_absolute_difference_as_percent_of_the_mean_size": 1.1, "mean_absolute_difference_in_changes_between_members_as_percent_of_their_mean_size": 1.2}}}, {"quantity": "the transverse magnetoresistance at 295 K, in 10 T and for a path of 10 nm, in %", "methods_and_checks": ["Plane-wave PAW DFT, on perfect crystals at zero pressure, some of which may really be disordered, or stable only at another pressure or temperature. The main method is r²SCAN. Every method takes the main one's 0 K lattice. The transport is semiclassical, and the scattering isn't calculated: all states are assumed to have equal paths. It's a mean over three axes at right angles, and has no lab check."], "members": [{"member": "Nb6Zn7 (R-3m)", "note": "In HSE06 the program warned of a possible lower state, with a gap or unpaired spins, though true metals can get that warning too. None was searched for.", "r²SCAN": 5.3, "PBEsol": 6.0, "LAK": 4.7, "HSE06": 4.5, "r²SCAN with spin–orbit coupling": 5.0}, {"member": "NbZn2 (P6_3/mmc)", "note": "In HSE06 the program warned of a possible lower state, with a gap or unpaired spins, though true metals can get that warning too. None was searched for.", "r²SCAN": 2.4, "PBEsol": 2.5, "LAK": 2.3, "HSE06": 2.3, "r²SCAN with spin–orbit coupling": 2.9}, {"member": "NbZn3 (Pm-3m)", "r²SCAN": 0.63, "PBEsol": 0.58, "LAK": 0.68, "HSE06": 0.57, "r²SCAN with spin–orbit coupling": 0.61}], "agreement": {"margin": 0.01, "all methods": {"on_each_member's_sign": {"agree": 3, "disagree": 0}, "on_each_pair's_order": {"agree": 3, "disagree": 0}}, "PBEsol against r²SCAN": {"on_each_member's_sign": {"agree": 3, "disagree": 0}, "on_each_pair's_order": {"agree": 3, "disagree": 0}, "mean_difference": 0.25, "mean_absolute_difference_as_percent_of_the_mean_size": 10.2, "mean_absolute_difference_in_changes_between_members_as_percent_of_their_mean_size": 16.1}, "LAK against r²SCAN": {"on_each_member's_sign": {"agree": 3, "disagree": 0}, "on_each_pair's_order": {"agree": 3, "disagree": 0}, "mean_difference": -0.217, "mean_absolute_difference_as_percent_of_the_mean_size": 9.0, "mean_absolute_difference_in_changes_between_members_as_percent_of_their_mean_size": 13.9}, "HSE06 against r²SCAN": {"on_each_member's_sign": {"agree": 3, "disagree": 0}, "on_each_pair's_order": {"agree": 3, "disagree": 0}, "mean_difference": -0.32, "mean_absolute_difference_as_percent_of_the_mean_size": 11.5, "mean_absolute_difference_in_changes_between_members_as_percent_of_their_mean_size": 15.8}, "r²SCAN with spin–orbit coupling against r²SCAN": {"on_each_member's_sign": {"agree": 3, "disagree": 0}, "on_each_pair's_order": {"agree": 3, "disagree": 0}, "mean_difference": 0.06, "mean_absolute_difference_as_percent_of_the_mean_size": 9.8, "mean_absolute_difference_in_changes_between_members_as_percent_of_their_mean_size": 17.1}}}]}